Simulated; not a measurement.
{"formula": "Ta5NbMn4", "space_group": "P4/mmm", "property": "electric field gradients and quadrupole couplings", "method": {"name": "r²SCAN", "program": "dft", "known_error": "In our tests on 74 crystals, 83 quadrupole couplings of various elements lay typically 10% from the measured ones, and within 25% four times in five, though small ones can be far off."}, "notes": ["The gradients are for atoms at rest. Vzz is the tensor's principal value of largest size. A coupling is the size of eQVzz/h, for the isotope's tabulated quadrupole moment Q (Stone, IAEA, INDC(NDS)-0833, 2021). A site's number counts its element's sites in the structure's order.", "Spin–orbit coupling is left out, which can move the gradients at and beside Ta. In our tests it moved some heavy elements' by next to nothing, and Bi's in Bi₂Se₃ by over half."], "caution": "Some of these results are doubtful; see the notes after them.", "structure": {"cell": {"a": 3.07, "c": 15.849}, "sites": [["Ta", "1a", 0, 0, 0], ["Ta", "2g", 0, 0, 0.1909], ["Ta", "2g", 0, 0, 0.3821], ["Nb", "1d", 0.5, 0.5, 0.5], ["Mn", "2h", 0.5, 0.5, 0.0959], ["Mn", "2h", 0.5, 0.5, 0.2877]], "relaxed_in": "r²SCAN", "starting_structure": "a calculated one from the Alexandria database"}, "values": {"sites": {"Ta1": {"Vzz_1e21_V_per_m2": -0.52, "asymmetry": 0.0, "isotope": "181Ta", "quadrupole_coupling_size_MHz": 39.9, "highest_NQR_line_MHz": 8.54}, "Ta2": {"Vzz_1e21_V_per_m2": -0.83, "asymmetry": 0.0, "isotope": "181Ta", "quadrupole_coupling_size_MHz": 63.9, "highest_NQR_line_MHz": 13.7}, "Ta3": {"Vzz_1e21_V_per_m2": 6.23, "asymmetry": 0.0, "isotope": "181Ta", "quadrupole_coupling_size_MHz": 478, "highest_NQR_line_MHz": 102}, "Nb": {"Vzz_1e21_V_per_m2": 3.42, "asymmetry": 0.0, "Vzz_axis": "along c", "isotope": "93Nb", "quadrupole_coupling_size_MHz": 26.5, "highest_NQR_line_MHz": 4.42}, "Mn1": {"Vzz_1e21_V_per_m2": -0.56, "asymmetry": 0.0, "isotope": "55Mn", "quadrupole_coupling_size_MHz": 4.43, "highest_NQR_line_MHz": 1.33}, "Mn2": {"Vzz_1e21_V_per_m2": -1.28, "asymmetry": 0.0, "isotope": "55Mn", "quadrupole_coupling_size_MHz": 10.2, "highest_NQR_line_MHz": 3.07}}}, "ground_state": {"method": "r²SCAN", "program": "dft", "energy_above_hull_meV_per_atom": 35, "magnetic_order": "none"}, "notes_on_the_results": {"notes": ["At Nb, a coarser mesh of k-points changes the gradient by 9%.", "By Löwdin's projections, Nb's d orbitals hold 4.43 electrons, and dxy + dx²−y² − (dxz + dyz)/2 − dz² is −0.02, with z along the axis of Vzz. These counts move charge from anions to cations, so they compare only between sites with like neighbours, and to about 0.03 electron. A positive imbalance makes Vzz more positive, but uneven p orbitals, which aren't counted, often outweigh it.", "At Ta1, Ta2, Ta3, Mn1 and Mn2, a coarser mesh of k-points may change the gradient by up to a quarter, or by 0.04 × 10²¹ V/m² where it is small."]}, "run_times": {"this_property": ["r²SCAN single point with electric field gradients, 2 runs (10 atoms): 13 s (1,350 k-points) and 19 s (2,646 k-points) on 16 vCPUs (AMD EPYC).", "r²SCAN single point (10 atoms, 576 k-points): 44 s on 4 vCPUs (Intel Xeon).", "Together these used 11 vCPU-minutes."]}}